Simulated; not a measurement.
{"formula": "GaAlAs2", "space_group": "R3m", "property": "point defect", "of": {"defect": "interstitial As"}, "method": {"name": "HSE06 supercell at one k-point, with the atoms held where r²SCAN left them after a search in PBEsol, and corrected for its size", "program": "VASP 6.6.1, with our DFT code for the band gap and the permittivities, and pydefect 0.10.1 for the correction", "known_error": "This sort of defect wasn't checked systematically, but donors' levels deeper than 0.1 eV were 0.3 eV from measured ones on average, and anion vacancies' 0.5 eV; it binds localised holes less deeply than our study in r²SCAN, by up to 2 eV in the widest gaps."}, "notes": ["Charges from +3 to −3 were calculated, in a supercell of 48 atoms whose images lie 10.6 Å apart. There, at one mean-value k-point, away from Γ, VASP relaxed 25 defect structures with PBEsol, and then, with r²SCAN, the best at each charge that the defect held. A relaxation stops, often at its first step in the second functional, once it is predicted to gain under 4 meV more in the first or 8 meV in the second, and that gain is counted. One that runs out of steps may have up to 50 meV left. The size correction (after Kumagai and Oba) uses a static permittivity of 11.7 to 11.8 by axis.", "VASP then ran HSE06 on six of the defect's structures and on the perfect cell, with the atoms held. Those are the states that were stable in r²SCAN or might become so, and the hybrid hasn't tested any other charge. The valence-band top is the perfect cell's highest level, moved by r²SCAN's step from its k-point to the true top, and the gap of 1.7 eV is HSE06's by our DFT code.", "Each charge's spin was chosen in PBEsol, at a k-point that splits degenerate levels, so a higher one may be the true one. Only its likeliest places were calculated, so a lower one may have been missed. Only the nearest neighbours are listed, so longer bonds may be left out.", "The remaining notes are on the crystal's structure and ground state.", "The gap in r²SCAN is typically 20 to 30% too narrow, by our tests."], "caution": "Some of these results are doubtful; see the notes after them.", "structure": {"cell": {"a": 4.012, "c": 19.652}, "sites": [["Ga", "3a", 0, 0, 0], ["Al", "3a", 0, 0, 0.4995], ["As", "3a", 0, 0, 0.125], ["As", "3a", 0, 0, 0.6247]], "relaxed_in": "r²SCAN", "starting_structure": "a calculated one from the Materials Project"}, "values": {"host_band_gap_eV": 1.72, "stable_charges": [3, 1, 0, -1], "further_charges_may_be_stable": true, "transition_levels": [{"charges": "+3/+1", "above_valence_band_eV": 0.09, "below_conduction_band_eV": 1.63}, {"charges": "+1/0", "above_valence_band_eV": 0.56, "below_conduction_band_eV": 1.15}, {"charges": "0/-1", "above_valence_band_eV": 0.83, "below_conduction_band_eV": 0.88}]}, "ground_state": {"method": "r²SCAN", "program": "our DFT code", "energy_above_hull_meV_per_atom": 3, "magnetic_order": "none"}, "notes_on_the_results": {"notes": ["As the Fermi level rises through the gap, the defect's charge goes from +3 to +1, then 0, then −1. (+3/+1) lies 0.09 eV above the valence-band top and 1.63 eV below the conduction-band bottom. It takes more than one electron at once (negative U), and there the charge +2 lies 0.14 eV higher. (+1/0) lies 0.56 eV above the valence-band top and 1.15 eV below the conduction-band bottom. (0/−1) lies 0.83 eV above the valence-band top and 0.88 eV below the conduction-band bottom.", "Counting from the valence-band top, the study from r²SCAN's energies, in the same gap, has (+3/+1) at 0.08 eV; (+1/0) unsettled at 0.43 eV; (0/−1) at 0.83 eV. That study's energy at a charge of 0 isn't plain r²SCAN's, whose self-interaction tends to spread a carrier. The trapped hole's energy is taken from its orbital, as calculated in the same structure without that carrier.", "At a charge of −1, it has 3 Al at 2.31 to 2.54 Å and 1 As at 2.43 Å, and one As atom has moved 1.3 Å away from it. At a charge of 0, with one unpaired electron and 63% of the atoms' spin on two As, it has 3 Al at 2.35 to 2.62 Å and 1 As at 2.36 Å, and one As atom has moved 1.2 Å away from it. At a charge of +1, it has 2 Al at 2.31 to 2.70 Å and 2 As at 2.38 to 2.61 Å, and one Al atom has moved 0.9 Å away from it. At a charge of +3, it has 1 Ga at 2.67 Å, 3 Al at 2.67 to 2.71 Å and 6 As at 2.72 to 2.94 Å.", "With self-interaction taken out, the study in r²SCAN traps a hole 0.83 eV from the valence-band top, at a charge of 0. Methods can differ by half an eV or more on such a carrier, even on one structure.", "That near the valence-band top, and at so high a charge, (+3/+1) may not lie in the gap at all, given the error of the correction for the cell's size. The search stops at a charge of +3, though the defect has more electrons to lose. So a level may be missing where the Fermi level is low."]}, "run_times": {"this_property": ["Our DFT code, r²SCAN single point (4 atoms, 108 k-points): 4 s on 4 vCPUs (AMD EPYC).", "Our DFT code, HSE06 single point with band energies (4 atoms, 196 k-points, bands at 1 k-point): 27 s on 16 vCPUs (AMD EPYC).", "Our DFT code, r²SCAN single point with band energies (4 atoms, 196 k-points, bands at 4 k-points): 8 s on 4 vCPUs (AMD EPYC).", "Our DFT code, r²SCAN DFPT Γ-point phonons, permittivity and Born charges with their ground state (4 atoms, 256 k-points, 864-point k-mesh for the density and further k-points of its own for the field's response): 47 s on 4 vCPUs (AMD EPYC 9R45).", "pydefect, finite-size charge corrections, 38 runs: 2 to 3 s each on 4 vCPUs, summing to 81 s.", "Its runs, timed or not, include those on the perfect crystal, and the semilocal search for the defect's structures."]}}